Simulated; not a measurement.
{"formula": "AuScSnSe3", "space_group": "Pnma", "property": "Mössbauer parameters", "of": {"nucleus": "197Au"}, "method": {"name": "r²SCAN+rVV10", "program": "dft", "known_error": "Those of linear gold(I) were 11 to 38% too small, and those of square-planar gold(III) up to 1.9 mm/s off, most of all where the measured one is near zero."}, "notes": ["Spin–orbit coupling is left out, which can move the gradients at and beside Au and Sn. In our tests it moved some heavy elements' by next to nothing, and Bi's in Bi₂Se₃ by over half."], "caution": "The crystal's structure or ground state is in some doubt; see the notes after the results.", "structure": {"cell": {"a": 12.078, "b": 3.897, "c": 12.547}, "sites": [["Au", "4c", 0.1982, 0.25, 0.1025], ["Sc", "4c", 0.4773, 0.25, 0.8498], ["Sn", "4c", 0.3307, 0.25, 0.4309], ["Se", "4c", 0.0177, 0.25, 0.1964], ["Se", "4c", 0.2578, 0.25, 0.8023], ["Se", "4c", 0.3982, 0.25, 0.0552]], "relaxed_in": "r²SCAN+rVV10", "starting_structure": "a calculated one from the Open Quantum Materials Database"}, "values": {"sites": {"Au": {"isomer_shift_mm_per_s": null, "quadrupole_splitting_mm_per_s": -3.57, "Vzz_1e21_V_per_m2": -33.5, "asymmetry": 0.15, "Vzz_axis": "towards a neighbouring Se"}}}, "ground_state": {"method": "r²SCAN+rVV10", "program": "dft", "energy_above_hull_meV_per_atom": 116, "magnetic_order": "none"}, "notes_on_the_results": {"notes": ["The parameters are for atoms at rest. Velocities are for the γ ray of 77.3 keV. The splitting has the sign of eQVzz, for the ground level's tabulated quadrupole moment Q of +547 mb (Stone, IAEA, INDC(NDS)-0833, 2021).", "At Au the isomer shift comes out as +1.07 mm/s.", "By Löwdin's projections in the DFT code, Au's d orbitals hold 9.67 electrons, and dxy + dx²−y² − (dxz + dyz)/2 − dz² is +0.13, with z along the axis of Vzz. These counts move charge from anions to cations, so they compare only between sites with like neighbours, and to about 0.03 electron. A positive imbalance makes Vzz more positive, but uneven p orbitals, which aren't counted, often outweigh it.", "The isomer shift is against a source in Pt, from the density at the nucleus by a straight line that is fitted to the measured shifts of 12 sites. It misses those by nearly a fifth of their range, so the shift isn't given as a value.", "The remaining notes are on the crystal's structure and ground state.", "At its size, the gap in r²SCAN+rVV10 is typically 20 to 40% too narrow, by our tests, and can be under half the real one."]}, "run_times": {"this_property": ["r²SCAN+rVV10 single point with electric field gradients (24 atoms, 90 k-points): 2.1 min on 4 vCPUs (Intel Xeon).", "r²SCAN+rVV10 single point (24 atoms, 90 k-points): 21 s on 16 vCPUs (AMD EPYC).", "Together these used 14 vCPU-minutes."]}}